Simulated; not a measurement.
{"defect": "Si in place of C (an antisite)", "place": "3.1 Å into the 4H-SiC from interface 2, the C face, (000-1), of 4H-SiC under nitrided SiO₂", "stack": "nitrided SiO₂ on the polar faces of 4H-SiC", "series": ["Si on the C site of 4H-SiC in a stack of nitrided SiO₂ on the polar faces of 4H-SiC, by its depth at interface 2, the C face, (000-1), of 4H-SiC under nitrided SiO₂"], "model": "The clean cell has 283 atoms and is 11.1 × 11.1 Å in the plane. It repeats 15 Å of 4H-SiC and 12 Å of amorphous SiO₂, with no vacuum. In the plane the 4H-SiC has r²SCAN's lattice constant (a = 3.078 Å). The film is one small, fully bonded network of about 2.3 g/cm³, which stands in for the glass. It has five N atoms near interface 1, but its band edges and permittivity are taken as the pure oxide's. Interface 1 has six Si–O and five Si–N bonds to the film, with one C adatom on three Si. Interface 2 has three C–Si and three C–O bonds to the film, with eight threefold N atoms in place of C. The cell is one of 48 networks that were annealed by switching bonds under a model of springs, with three H atoms on chosen sorts of site. The learned potential PET-MAD relaxed the lowest, and r²SCAN chose among eight for a low energy, a clean gap, a small field in the channel and a usual density. The cell was aged until 47 anneals and pushes with PET-MAD proposed nothing that r²SCAN put 0.01 eV lower. r²SCAN then relaxed its atoms and its period. A real interface has many local structures, and this is only one.", "method": "Plane-wave PAW DFT in our DFT code, with waves that fade out about a cutoff of 510 eV and end at 561, the one k-point (¼, ¼, ¼) and 0.01 eV of Gaussian smearing. The meta-GGA r²SCAN and the screened hybrid HSE06 each relaxed all the atoms, at a fixed lattice. The learned potential PET-MAD, which knows no charge, relaxed 52 starts near this site and proposed 13 forms. Rough neutral single points, and then the relaxed states' orbitals, suggested which charges could be stable with the Fermi level between about -0.2 and 3.4 eV on HSE06's scale below. No charge past ±4 was tried, nor past ±2 in a cell that differs from the clean one only by an O atom or an added H. r²SCAN relaxed the likeliest forms, and some that were built by rule, with the charge +4, +3, +2, +1, 0, −1 or −2. In each charge that it held, it also relaxed any new form among the lowest two that another learned potential found from those forms and 32 or more distortions. That search had two rounds, whose starts and forms are counted together, repeats included. The second had more and other distortions, and handed up to twice as many forms to r²SCAN. In the end, in the model of the images, one Gaussian and its dipole were replaced, unless that gave a lower energy, by three Gaussian charges of either sign, at the defect's centre and 4 Å above and below it, which add up to its own and are fitted to the far atoms' potential. The forms were then ranked again. HSE06 relaxed the lowest of them and further starts, with the charge +4, +3, +2, +1, 0, −1 or −2. Each charge's lowest state was then solved again, in every functional, with a free spin and a search for lower electronic states. A charge counts only if it stays at the defect. Its periodic images are removed by this study's own solution of Komsa and Pasquarello's model, with a Gaussian charge and a fitted dipole between layers of calculated permittivity, lined up at the far atoms. As a check, HSE06 relaxed each state again in a cell of twice the area, without that search. A layer's band edges are calculated apart, in the same functional on a k-mesh, and lined up by the potential at its inner atoms. They are the bulk material's, and lack a thin layer's confinement, though a monolayer's are those of the lone sheet. A crystal's have r²SCAN's shift from spin–orbit coupling, which nothing else has, and a glass's lie in the tails of its bands. No energy has vibrations or temperature.", "known_errors": "Against 10 measured levels of dangling bonds at Si and SiC under SiO₂, HSE06 was 0.58 eV off on average (28% of the gap). That failed our check, as it did no better between like cases than predicting no change. On Si its +1/0 levels were on average 0.31 eV too low (28%), and its 0/−1 levels 0.13 eV too high (12%). On SiC those of a C adatom over a second-layer C, which may not be the measured centre, were 2.01 eV too high (62%). On the hollow site, which was tried afterwards, its +1/0 level was 0.43 eV too low (13%), and its 0/−1 level 0.92 eV too high (28%). Against 46 measured levels of main-group defects in bulk crystals, placed in the middle of such stacks' channels, HSE06 gave a value for 43, and was 0.13 eV off on average (7% of the gap). That missed our marks, but beat predicting no change between like cases. Against 24 measured levels of transition metals placed likewise, HSE06 was 0.18 eV off on average (13% of the gap). That passed our check. Against 9 measured levels in insulators, which are less surely assigned, HSE06 gave a value for 7, and was 0.54 eV off on average (8% of the insulator's calculated gap), mostly too low. That missed our marks, but beat predicting no change between like cases. Against 36 measured valence offsets at insulators, HSE06 was 0.73 eV off on average (36% of their size), mostly too low. That missed our marks, but beat predicting no change between like cases. HSE06's isotropic hyperfine couplings were a median of 22% from 9 measured ones. That missed our marks, but beat predicting no change between like cases. A 4×4 k-mesh moved r²SCAN's formation energies of seven defects by up to 0.03 eV (about 1%) in a stack on Si that is 12 Å wide, and a Si vacancy's by 0.18 eV (about 5%) in one of 11 Å. The search for forms had one round unless the method says two, and it can miss a lower one, above all in a glass. After one round, a harder search put some charge over 0.1 eV lower in r²SCAN in 18 of 70 random defects, by 0.55 eV on average (19% of those formation energies) and up to 1.3. After two, a third round did so in 8 of 50 others, by 0.47 eV on average (23% of those formation energies) and up to 1.0. A state with fewer than two unpaired electrons had our DFT code's light search for lower electronic states, and its standard one lowered none of 180 such states. In 139 defects, VASP's r²SCAN levels on the same structures differed by 0.02 eV on average (0.8% of the first layer's HSE06 gap).", "notes": ["In HSE06 these atoms have left their sites in the clean stack, by up to 1.7 Å: in charge +4 and +3, Si284. The energies and levels of such a charge include that rearrangement.", "In charge +1 the atoms ended in different forms in HSE06 and r²SCAN, so part of their difference is one of structure.", "HSE06's charge +2 has opposed spins, and is a broken-symmetry state.", "At a level outside the gap of 4H-SiC, one of the two charges would in time give its carrier to those bands. It stays at the defect here, since this thin cell's gap is wider or its own atoms hold it."], "conventions": "Edges, levels and orbitals count from each functional's own valence edge of 4H-SiC, where that layer comes nearest to the defect. A formation energy has the Fermi level there, and exchanges atoms with Si and graphite. A solid element has its r²SCAN structure, a dense k-mesh, and no spin unless it's Cr, Mn, Fe, Co or Ni. Atoms keep their numbers in the clean stack. The near atoms' places count from the defect's centre, with z across the layers. Each is at its periodic image nearest that, so a bond may cross the cell's edge. An IAO charge is an atom's charge in our DFT code's intrinsic atomic orbitals. A distortion includes any shift of whole layers against each other, which so small a cell can exaggerate.", "the_site_in_the_clean_stack_in_HSE06": {"atoms": [{"atom": "C41", "bonds_angstrom": ["Si 1.894", "Si 1.898", "Si 1.902", "Si 1.913"], "bond_angles_degrees": [107.9, 108.1, 108.3, 108.5, 109.4, 114.4], "iao_charge": -1.05}]}, "band_edges_eV": {"HSE06": {"4H-SiC": {"valence": 0.0, "conduction": 3.13}, "amorphous SiO₂": {"valence": -2.3, "conduction": 5.17}}, "HISS": {"4H-SiC": {"valence": 0.0, "conduction": 3.67}, "amorphous SiO₂": {"valence": -2.65, "conduction": 5.89}}, "TASK": {"4H-SiC": {"valence": 0.0, "conduction": 2.96}, "amorphous SiO₂": {"valence": -2.13, "conduction": 6.36}}, "r²SCAN": {"4H-SiC": {"valence": 0.0, "conduction": 2.6}, "amorphous SiO₂": {"valence": -1.87, "conduction": 4.49}}, "G₀W₀ from HSE06, in the bulk crystal, on HSE06's scale, with no like correction to the defect's levels": {"known_error": "G₀W₀'s edges aren't shown to be better than the hybrids'. It has no vertex terms or vibrations, its gap of Si is 1.41 eV, or 26% over the 1.12 measured at room temperature, and a start from r²SCAN made seven crystals' gaps 6 to 15% narrower.", "4H-SiC": {"valence": -0.68, "conduction": 3.01}}}, "lowest held charges as the Fermi level rises through the gap of 4H-SiC": {"HSE06": ["+4", "+1", "0", "−2"], "HISS": ["+4", "0", "−2"], "TASK": ["+4", "+3", "+1", "0", "−1", "−2"], "r²SCAN": ["+1", "0", "−2"]}, "charge_transition_levels": [{"charges": "+4/+3", "eV": {"HSE06": 0.18, "HISS": 0.44, "TASK": 0.04, "r²SCAN": -0.21}, "against 4H-SiC": {"in the gap": ["HSE06", "HISS", "TASK"], "under the valence edge": ["r²SCAN"]}, "in_HSE06": {"both_charges_can_be_the_lowest": false, "mass_weighted_distortion_angstrom_root_u": 1.7, "from the edges of 4H-SiC, eV": {"over_valence": 0.18, "under_conduction": 2.95}, "from the edges of amorphous SiO₂, eV": {"over_valence": 2.49, "under_conduction": 4.99}, "at the fixed atoms of charge +4": {"vertical_level_eV": 0.67, "relaxation_energy_eV": 0.49}, "at the fixed atoms of charge +3": {"vertical_level_eV": -0.56, "relaxation_energy_eV": 0.74}, "eV in a cell of twice the area": 0.23}}, {"charges": "+4/+1", "eV": {"HSE06": 0.13, "HISS": 0.42, "TASK": 0.05, "r²SCAN": -0.24}, "against 4H-SiC": {"in the gap": ["HSE06", "HISS", "TASK"], "under the valence edge": ["r²SCAN"]}, "in_HSE06": {"both_charges_can_be_the_lowest": true, "mass_weighted_distortion_angstrom_root_u": 13.0, "note": "The two charges differ in their bonds, so the distortion and any relaxation energy include that rebonding, which may have a barrier.", "from the edges of 4H-SiC, eV": {"over_valence": 0.13, "under_conduction": 3.01}, "from the edges of amorphous SiO₂, eV": {"over_valence": 2.43, "under_conduction": 5.04}, "eV in a cell of twice the area": 0.16}}, {"charges": "+3/+2", "eV": {"HSE06": 0.27, "HISS": 0.55, "TASK": 0.17, "r²SCAN": -0.24}, "against 4H-SiC": {"in the gap": ["HSE06", "HISS", "TASK"], "under the valence edge": ["r²SCAN"]}, "in_HSE06": {"both_charges_can_be_the_lowest": false, "mass_weighted_distortion_angstrom_root_u": 6.7, "note": "The two charges differ in their bonds, so the distortion and any relaxation energy include that rebonding, which may have a barrier.", "from the edges of 4H-SiC, eV": {"over_valence": 0.27, "under_conduction": 2.87}, "from the edges of amorphous SiO₂, eV": {"over_valence": 2.57, "under_conduction": 4.9}, "at the fixed atoms of charge +3": {"vertical_level_eV": 1.08, "relaxation_energy_eV": 0.81}, "eV in a cell of twice the area": 0.3}}, {"charges": "+2/+1", "eV": {"HSE06": -0.06, "HISS": 0.28, "TASK": -0.06, "r²SCAN": -0.27}, "against 4H-SiC": {"under the valence edge": ["HSE06", "TASK", "r²SCAN"], "in the gap": ["HISS"]}, "in_HSE06": {"both_charges_can_be_the_lowest": false, "mass_weighted_distortion_angstrom_root_u": 8.5, "note": "The two charges differ in their bonds, so the distortion and any relaxation energy include that rebonding, which may have a barrier.", "from the edges of 4H-SiC, eV": {"over_valence": -0.06, "under_conduction": 3.2}, "from the edges of amorphous SiO₂, eV": {"over_valence": 2.24, "under_conduction": 5.23}, "at the fixed atoms of charge +2": {"vertical_level_eV": 0.47, "relaxation_energy_eV": 0.53}, "eV in a cell of twice the area": -0.06}}, {"charges": "+1/0", "eV": {"HSE06": 0.3, "HISS": 0.42, "TASK": 0.09, "r²SCAN": 0.1}, "against 4H-SiC": {"in the gap": ["HSE06", "HISS", "TASK", "r²SCAN"]}, "in_HSE06": {"both_charges_can_be_the_lowest": true, "mass_weighted_distortion_angstrom_root_u": 1.0, "from the edges of 4H-SiC, eV": {"over_valence": 0.3, "under_conduction": 2.84}, "from the edges of amorphous SiO₂, eV": {"over_valence": 2.6, "under_conduction": 4.87}, "at the fixed atoms of charge +1": {"vertical_level_eV": 0.7, "relaxation_energy_eV": 0.41}, "at the fixed atoms of charge 0": {"vertical_level_eV": 0.0, "relaxation_energy_eV": 0.3}, "eV in a cell of twice the area": 0.28}}, {"charges": "0/−1", "eV": {"HSE06": 3.02, "HISS": 3.55, "TASK": 1.88, "r²SCAN": 2.21}, "against 4H-SiC": {"in the gap": ["HSE06", "HISS", "TASK", "r²SCAN"]}, "in_HSE06": {"both_charges_can_be_the_lowest": false, "mass_weighted_distortion_angstrom_root_u": 9.7, "note": "The two charges differ in their bonds, so the distortion and any relaxation energy include that rebonding, which may have a barrier.", "from the edges of 4H-SiC, eV": {"over_valence": 3.02, "under_conduction": 0.11}, "from the edges of amorphous SiO₂, eV": {"over_valence": 5.33, "under_conduction": 2.15}, "at the fixed atoms of charge −1": {"vertical_level_eV": 1.31, "relaxation_energy_eV": 1.71}, "eV in a cell of twice the area": 3.02}}, {"charges": "0/−2", "eV": {"HSE06": 2.76, "HISS": 3.18, "TASK": 2.04, "r²SCAN": 2.18}, "against 4H-SiC": {"in the gap": ["HSE06", "HISS", "TASK", "r²SCAN"]}, "in_HSE06": {"both_charges_can_be_the_lowest": true, "mass_weighted_distortion_angstrom_root_u": 10.1, "note": "The two charges differ in their bonds, so the distortion and any relaxation energy include that rebonding, which may have a barrier.", "from the edges of 4H-SiC, eV": {"over_valence": 2.76, "under_conduction": 0.37}, "from the edges of amorphous SiO₂, eV": {"over_valence": 5.07, "under_conduction": 2.4}, "eV in a cell of twice the area": 2.75}}, {"charges": "−1/−2", "eV": {"HSE06": 2.51, "HISS": 2.81, "TASK": 2.2, "r²SCAN": 2.15}, "against 4H-SiC": {"in the gap": ["HSE06", "HISS", "TASK", "r²SCAN"]}, "in_HSE06": {"both_charges_can_be_the_lowest": false, "mass_weighted_distortion_angstrom_root_u": 1.4, "from the edges of 4H-SiC, eV": {"over_valence": 2.51, "under_conduction": 0.63}, "from the edges of amorphous SiO₂, eV": {"over_valence": 4.81, "under_conduction": 2.66}, "at the fixed atoms of charge −1": {"vertical_level_eV": 2.93, "relaxation_energy_eV": 0.42}, "at the fixed atoms of charge −2": {"vertical_level_eV": 2.09, "relaxation_energy_eV": 0.42}, "eV in a cell of twice the area": 2.48}}], "U = E(q+1) + E(q−1) − 2E(q), in eV, by q": {"+3": {"HSE06": 0.09, "HISS": 0.11, "TASK": 0.13, "r²SCAN": -0.03}, "+2": {"HSE06": -0.33, "HISS": -0.27, "TASK": -0.23, "r²SCAN": -0.03}, "+1": {"HSE06": 0.36, "HISS": 0.14, "TASK": 0.16, "r²SCAN": 0.37}, "0": {"HSE06": 2.72, "HISS": 3.13, "TASK": 1.79, "r²SCAN": 2.11}, "−1": {"HSE06": -0.52, "HISS": -0.73, "TASK": 0.32, "r²SCAN": -0.07}}, "charge_states": [{"charge": "+4", "formation_energy_eV": {"HSE06": 2.63, "HISS": 1.79, "r²SCAN": 4.02}, "in_HSE06": {"net_spin_moment_mu_B": 0, "atoms": [{"atom": "Si284", "bonds_angstrom": {"C10": 1.796, "C38": 1.826, "C43": 1.966, "Si57": 2.418}, "bond_angles_degrees": [50.1, 100.5, 101.6, 118.5, 118.7, 119.9], "iao_charge": 0.8}, {"atom": "C10", "bonds_angstrom": {"Si284": 1.796, "Si26": 1.868, "Si28": 1.906, "Si23": 1.979}, "bond_angles_degrees": [86.0, 98.3, 108.6, 115.5, 116.8, 122.4], "iao_charge": -1.11, "iao_charge_in_the_clean_stack": -0.55}, {"atom": "O233", "bonds_angstrom": {"Si192": 1.595, "Si23": 1.618}, "bond_angles_degrees": [131.2], "iao_charge": -0.89, "iao_charge_in_the_clean_stack": -0.66}, {"atom": "Si23", "bonds_angstrom": {"O233": 1.618, "N9": 1.739, "N7": 1.779, "C10": 1.979}, "bond_angles_degrees": [92.0, 103.9, 111.7, 113.7, 116.0, 117.8], "iao_charge": 1.49, "iao_charge_in_the_clean_stack": 1.25}, {"atom": "C38", "bonds_angstrom": {"Si284": 1.826, "Si53": 1.836, "Si56": 1.885, "Si50": 1.919}, "bond_angles_degrees": [79.5, 83.0, 102.2, 107.7, 120.1, 165.8], "iao_charge": -1.09, "iao_charge_in_the_clean_stack": -1.1}], "new_bonds_angstrom": {"C10–Si284": 1.8, "Si23–O233": 1.62, "Si26–O242": 1.8, "C38–Si284": 1.83, "C43–Si284": 1.97, "Si57–Si284": 2.42}, "broken_bonds_angstrom": {"C10–O233": 2.6, "Si23–C38": 3.02}, "largest_move_of_a_host_atom_angstrom": {"within 5 Å": 1.41, "beyond": 0.65}, "localised_orbitals": [{"eV": 0.48, "spin": "both", "filling": 0.0, "share_on_the_near_atoms": 0.63, "largest_shares": {"Si57": 0.18, "Si53": 0.15, "Si284": 0.11, "C38": 0.05}}], "included_correction_for_periodic_images_eV": 1.61, "near_atoms_angstrom": {"Si284": [1.13, -1.2, -0.4], "Si57": [1.88, 0.66, 0.95], "Si54": [-1.47, 1.46, 0.92], "Si53": [-0.5, -1.91, 1.12], "C10": [1.32, -1.1, -2.18], "Si26": [0.08, 0.13, -2.84], "N12": [0.44, 1.78, -2.33], "C38": [0.91, -2.83, 0.4], "C35": [-2.07, -2.17, 0.22], "C43": [2.95, -0.72, 0.19], "C36": [-2.96, 0.73, 0.14], "C8": [-1.72, -0.47, -2.51], "C42": [-0.8, 2.97, 0.15], "C44": [2.13, 2.28, 0.1], "C69": [-1.27, 1.27, 2.72], "C72": [1.72, 0.54, 2.76], "C68": [-0.42, -1.67, 2.87], "Si28": [3.14, -0.63, -1.82], "Si56": [2.66, -2.5, 1.02], "Si23": [0.95, -2.99, -2.61], "N7": [-0.71, -3.45, -2.2], "Si50": [0.47, -4.65, 0.83], "N9": [2.15, -4.14, -2.08], "O233": [1.31, -2.76, -4.18], "Si192": [0.65, -1.81, -5.27]}}, "change of HSE06's formation energy in a cell of twice the area, eV": -0.07}, {"charge": "+3", "formation_energy_eV": {"HSE06": 2.82, "HISS": 2.23, "r²SCAN": 3.81}, "in_HSE06": {"net_spin_moment_mu_B": 1, "atoms": [{"atom": "Si284", "bonds_angstrom": {"C10": 1.814, "C38": 1.865, "C43": 2.153, "Si53": 2.232, "Si57": 2.329}, "iao_charge": 0.74}, {"atom": "C10", "bonds_angstrom": {"Si284": 1.814, "Si26": 1.857, "Si28": 1.912, "Si23": 1.967}, "bond_angles_degrees": [89.0, 100.0, 104.6, 115.4, 115.6, 123.4], "iao_charge": -1.1, "iao_charge_in_the_clean_stack": -0.55}, {"atom": "O233", "bonds_angstrom": {"Si192": 1.588, "Si23": 1.629}, "bond_angles_degrees": [132.3], "iao_charge": -0.9, "iao_charge_in_the_clean_stack": -0.66}, {"atom": "Si23", "bonds_angstrom": {"O233": 1.629, "N9": 1.742, "N7": 1.781, "C10": 1.967}, "bond_angles_degrees": [91.7, 101.9, 112.8, 114.2, 116.0, 117.8], "iao_charge": 1.48, "iao_charge_in_the_clean_stack": 1.25}, {"atom": "C38", "bonds_angstrom": {"Si53": 1.865, "Si284": 1.865, "Si56": 1.871, "Si50": 1.908}, "bond_angles_degrees": [73.5, 85.8, 101.4, 108.1, 121.8, 165.4], "iao_charge": -1.11, "iao_charge_in_the_clean_stack": -1.1}], "new_bonds_angstrom": {"C10–Si284": 1.81, "Si23–O233": 1.63, "Si26–O242": 1.82, "C38–Si284": 1.87, "C43–Si284": 2.15, "Si53–Si284": 2.23, "Si57–Si284": 2.33}, "broken_bonds_angstrom": {"C10–O233": 2.59, "Si23–C38": 2.93}, "largest_move_of_a_host_atom_angstrom": {"within 5 Å": 1.35, "beyond": 0.62}, "hirshfeld_spins": {"Si57": 0.17, "Si284": 0.17, "Si53": 0.16, "C43": 0.07}, "hyperfine_couplings_MHz": [{"atom": "Si57", "isotope": "Si-29", "isotropic": -118.0, "principal_values": [-179.4, -87.7, -86.7]}, {"atom": "Si53", "isotope": "Si-29", "isotropic": -84.6, "principal_values": [-139.0, -58.0, -56.8]}, {"atom": "C43", "isotope": "C-13", "isotropic": 57.3, "principal_values": [49.6, 49.9, 72.3]}, {"atom": "Si284", "isotope": "Si-29", "isotropic": 37.4, "principal_values": [1.8, 53.7, 56.8]}], "localised_orbitals": [{"eV": -0.3, "spin": "up", "filling": 1.0, "share_on_the_near_atoms": 0.71, "largest_shares": {"Si284": 0.15, "Si57": 0.15, "Si53": 0.14, "C43": 0.07}}, {"eV": 0.9, "spin": "down", "filling": 0.0, "share_on_the_near_atoms": 0.69, "largest_shares": {"Si57": 0.16, "Si284": 0.15, "Si53": 0.14, "C43": 0.07}}, {"eV": 2.2, "spin": "up", "filling": 0.0, "share_on_the_near_atoms": 0.6, "largest_shares": {"Si284": 0.17, "Si53": 0.1, "C10": 0.05, "C8": 0.04}}], "included_correction_for_periodic_images_eV": 0.99, "near_atoms_angstrom": {"Si284": [0.97, -1.09, -0.33], "Si57": [1.88, 0.66, 0.91], "Si54": [-1.44, 1.43, 0.91], "Si53": [-0.56, -1.9, 1.08], "C10": [1.3, -1.07, -2.11], "Si26": [0.08, 0.14, -2.81], "N12": [0.43, 1.79, -2.32], "C38": [0.91, -2.81, 0.39], "C36": [-2.95, 0.72, 0.14], "C42": [-0.79, 2.96, 0.16], "C8": [-1.73, -0.47, -2.5], "C35": [-2.13, -2.23, 0.22], "C43": [3.02, -0.71, 0.21], "C44": [2.17, 2.32, 0.1], "C69": [-1.27, 1.27, 2.72], "C72": [1.73, 0.55, 2.75], "C68": [-0.43, -1.68, 2.86], "Si28": [3.12, -0.64, -1.74], "Si56": [2.65, -2.47, 0.99], "Si23": [0.95, -2.96, -2.54], "N7": [-0.73, -3.45, -2.19], "Si50": [0.48, -4.61, 0.82], "O233": [1.31, -2.72, -4.11], "N9": [2.15, -4.14, -2.07], "Si192": [0.65, -1.8, -5.23]}}, "change of HSE06's formation energy in a cell of twice the area, eV": -0.02, "higher_forms_without_the_electronic_search": {"r²SCAN": [{"eV_higher": 0.83, "net_spin_moment_mu_B": 1, "new_bonds_angstrom": {"N7–Si284": 1.89, "C10–Si284": 1.83, "Si20–Si284": 2.48, "Si23–O233": 1.59, "Si23–Si284": 2.32, "Si26–O242": 1.84, "C38–Si284": 1.75, "Si53–Si284": 2.31}, "broken_bonds_angstrom": {"C10–O233": 2.78, "Si23–C38": 3.47}}]}}, {"charge": "+2", "formation_energy_eV": {"HSE06": 3.09, "HISS": 2.78, "r²SCAN": 3.57}, "in_HSE06": {"net_spin_moment_mu_B": 0, "atoms": [{"atom": "Si284", "bonds_angstrom": {"C10": 1.964, "Si57": 2.217, "Si53": 2.257, "Si54": 2.489}, "bond_angles_degrees": [90.1, 92.4, 104.7, 104.9, 108.3, 150.2], "iao_charge": 0.17}, {"atom": "C38", "bonds_angstrom": {"Si53": 1.82, "Si50": 1.848, "Si56": 1.86}, "bond_angles_degrees": [107.7, 118.0, 118.8], "iao_charge": -0.83, "iao_charge_in_the_clean_stack": -1.1}, {"atom": "C10", "bonds_angstrom": {"Si26": 1.849, "Si28": 1.945, "Si284": 1.964, "Si23": 1.97}, "bond_angles_degrees": [85.1, 103.1, 109.6, 112.8, 121.4, 123.3], "iao_charge": -0.99, "iao_charge_in_the_clean_stack": -0.55}, {"atom": "O233", "bonds_angstrom": {"Si192": 1.582, "Si23": 1.644}, "bond_angles_degrees": [135.4], "iao_charge": -0.91, "iao_charge_in_the_clean_stack": -0.66}, {"atom": "Si23", "bonds_angstrom": {"O233": 1.644, "N9": 1.758, "N7": 1.769, "C10": 1.97}, "bond_angles_degrees": [90.8, 99.4, 112.7, 113.0, 116.0, 122.0], "iao_charge": 1.44, "iao_charge_in_the_clean_stack": 1.25}], "new_bonds_angstrom": {"C10–Si284": 1.96, "Si23–O233": 1.64, "Si26–O242": 1.82, "Si53–Si284": 2.26, "Si54–Si284": 2.49, "Si57–Si284": 2.22}, "broken_bonds_angstrom": {"C10–O233": 2.58, "Si23–C38": 2.88}, "largest_move_of_a_host_atom_angstrom": {"within 5 Å": 1.1, "beyond": 0.52}, "hirshfeld_spins": {"C38": -0.42, "Si284": 0.24, "Si54": 0.09}, "localised_orbitals": [{"eV": 0.29, "spin": "down", "filling": 0.0, "share_on_the_near_atoms": 0.72, "largest_shares": {"Si284": 0.24, "Si54": 0.1, "Si53": 0.09, "C38": 0.09}}, {"eV": 1.07, "spin": "up", "filling": 0.0, "share_on_the_near_atoms": 0.64, "largest_shares": {"C38": 0.48}}, {"eV": 2.21, "spin": "up", "filling": 0.0, "share_on_the_near_atoms": 0.68, "largest_shares": {"Si284": 0.19, "Si54": 0.16, "C10": 0.11, "C69": 0.05}}], "included_correction_for_periodic_images_eV": 0.52, "near_atoms_angstrom": {"Si284": [0.29, -0.22, -0.26], "Si54": [-1.36, 1.32, 0.79], "Si53": [-0.49, -1.93, 0.99], "Si57": [1.97, 0.63, 0.92], "C10": [1.14, -0.97, -1.86], "Si26": [0.02, 0.17, -2.8], "N12": [0.41, 1.83, -2.3], "C42": [-0.8, 2.98, 0.16], "C36": [-3.01, 0.73, 0.14], "C35": [-2.13, -2.25, 0.23], "C8": [-1.78, -0.45, -2.51], "C38": [0.92, -2.97, 0.51], "C69": [-1.24, 1.24, 2.67], "C43": [3.12, -0.69, 0.29], "C44": [2.2, 2.33, 0.13], "C68": [-0.4, -1.7, 2.81], "C72": [1.76, 0.54, 2.77], "Si28": [3.03, -0.61, -1.57], "Si56": [2.64, -2.41, 0.94], "Si23": [0.89, -2.86, -2.37], "N7": [-0.77, -3.43, -2.13], "Si50": [0.46, -4.72, 0.86], "O233": [1.32, -2.53, -3.92], "N9": [2.09, -4.09, -1.99], "Si192": [0.65, -1.77, -5.14]}}, "change of HSE06's formation energy in a cell of twice the area, eV": 0.01, "higher_forms_without_the_electronic_search": {"r²SCAN": [{"eV_higher": 0.23, "net_spin_moment_mu_B": 0, "new_bonds_angstrom": {"C10–Si284": 1.86, "Si23–O233": 1.65, "Si26–O242": 1.83, "C38–Si284": 2.0, "Si53–Si284": 2.18, "Si57–Si284": 2.26}, "broken_bonds_angstrom": {"C10–O233": 2.58, "Si23–C38": 2.84}}, {"eV_higher": 0.28, "net_spin_moment_mu_B": 0, "new_bonds_angstrom": {"C10–Si284": 1.91, "Si23–O233": 1.73, "Si26–O242": 1.79, "Si53–Si284": 2.28, "Si54–Si284": 2.57, "Si57–Si284": 2.21}, "broken_bonds_angstrom": {"C10–O233": 2.47}}, {"eV_higher": 0.4, "net_spin_moment_mu_B": 0, "new_bonds_angstrom": {"C10–Si284": 1.82, "Si23–O233": 1.63, "Si26–O242": 1.85, "C38–Si284": 1.83, "C43–Si284": 1.98, "Si53–Si284": 2.17, "Si57–Si284": 2.49}, "broken_bonds_angstrom": {"C10–O233": 2.62, "Si23–C38": 3.01}}, {"eV_higher": 0.61, "net_spin_moment_mu_B": 0, "new_bonds_angstrom": {"N12–Si284": 2.12, "Si26–O242": 1.89, "Si26–Si284": 2.39, "Si53–Si284": 2.48, "Si54–Si284": 2.23, "Si57–Si284": 2.22}}, {"eV_higher": 0.84, "net_spin_moment_mu_B": 0, "new_bonds_angstrom": {"C8–Si284": 1.95, "Si26–O242": 1.77, "Si53–Si284": 2.25, "Si54–Si284": 2.26, "Si57–Si284": 2.32}, "broken_bonds_angstrom": {"C8–O275": 2.57}}]}}, {"charge": "+1", "formation_energy_eV": {"HSE06": 3.02, "HISS": 3.05, "r²SCAN": 3.3}, "in_HSE06": {"net_spin_moment_mu_B": 1, "atoms": [{"atom": "Si284", "bonds_angstrom": {"Si53": 2.193, "Si57": 2.21, "Si26": 2.233, "Si54": 2.273}, "bond_angles_degrees": [100.6, 101.8, 105.8, 112.8, 112.8, 120.7], "iao_charge": -0.15}], "new_bonds_angstrom": {"Si26–Si284": 2.23, "Si53–Si284": 2.19, "Si54–Si284": 2.27, "Si57–Si284": 2.21}, "largest_move_of_a_host_atom_angstrom": {"within 5 Å": 0.52, "beyond": 0.18}, "hirshfeld_spins": {"Si284": 0.23, "Si54": 0.13, "C36": 0.07, "C42": 0.06}, "hyperfine_couplings_MHz": [{"atom": "Si284", "isotope": "Si-29", "isotropic": -7.9, "principal_values": [-99.1, 37.4, 37.9]}, {"atom": "Si54", "isotope": "Si-29", "isotropic": -3.3, "principal_values": [-47.9, 18.5, 19.6]}, {"atom": "C36", "isotope": "C-13", "isotropic": 19.7, "principal_values": [10.2, 10.5, 38.4]}, {"atom": "C42", "isotope": "C-13", "isotropic": 14.1, "principal_values": [6.3, 6.6, 29.5]}], "localised_orbitals": [{"eV": 0.48, "spin": "down", "filling": 0.0, "share_on_the_near_atoms": 0.74, "largest_shares": {"Si284": 0.22, "Si54": 0.12, "C36": 0.07, "C42": 0.06}}], "included_correction_for_periodic_images_eV": 0.11, "near_atoms_angstrom": {"Si284": [0.02, -0.03, -0.04], "Si53": [-0.49, -1.91, 0.96], "Si57": [1.91, 0.65, 0.88], "Si54": [-1.45, 1.42, 0.91], "Si26": [0.05, 0.11, -2.27], "N12": [0.44, 1.89, -2.32], "C38": [0.88, -2.96, 0.24], "C10": [1.39, -1.27, -2.47], "C43": [3.02, -0.7, 0.21], "C8": [-1.75, -0.48, -2.53], "C36": [-3.02, 0.74, 0.15], "C35": [-2.16, -2.24, 0.24], "C42": [-0.84, 3.02, 0.18], "C44": [2.19, 2.34, 0.12], "C69": [-1.3, 1.27, 2.75], "C72": [1.74, 0.55, 2.75], "C68": [-0.42, -1.72, 2.8]}}, "change of HSE06's formation energy in a cell of twice the area, eV": 0.02, "higher_forms_without_the_electronic_search": {"HSE06": [{"eV_higher": 0.06, "net_spin_moment_mu_B": 1, "new_bonds_angstrom": {"C10–Si284": 2.01, "Si23–O233": 1.65, "Si26–O242": 1.88, "Si53–Si284": 2.19, "Si54–Si284": 2.34, "Si57–Si284": 2.2}, "broken_bonds_angstrom": {"C10–O233": 2.59, "Si23–C38": 2.83}}], "r²SCAN": [{"eV_higher": 0.2, "net_spin_moment_mu_B": 1, "new_bonds_angstrom": {"C10–Si284": 1.95, "Si23–O233": 1.75, "Si26–O242": 1.82, "Si53–Si284": 2.25, "Si54–Si284": 2.4, "Si57–Si284": 2.2}, "broken_bonds_angstrom": {"C10–O233": 2.46}}, {"eV_higher": 0.38, "net_spin_moment_mu_B": 1, "new_bonds_angstrom": {"C8–Si284": 1.99, "C10–Si284": 1.98, "Si23–O233": 1.64, "Si26–O242": 1.76, "Si53–Si284": 2.23, "Si54–Si284": 2.6, "Si57–Si284": 2.44}, "broken_bonds_angstrom": {"C8–O275": 2.61, "C10–O233": 2.61, "Si23–C38": 2.93}}, {"eV_higher": 0.61, "net_spin_moment_mu_B": 1, "new_bonds_angstrom": {"C8–Si284": 1.96, "Si26–O242": 1.79, "Si53–Si284": 2.26, "Si54–Si284": 2.24, "Si57–Si284": 2.32}, "broken_bonds_angstrom": {"C8–O275": 2.6}}]}}, {"charge": "0", "formation_energy_eV": {"HSE06": 3.32, "HISS": 3.48, "r²SCAN": 3.4}, "in_HSE06": {"net_spin_moment_mu_B": 0, "atoms": [{"atom": "Si284", "bonds_angstrom": {"Si53": 2.17, "Si54": 2.182, "Si57": 2.184, "Si26": 2.217}, "bond_angles_degrees": [103.8, 104.8, 104.9, 111.1, 112.3, 118.7], "iao_charge": -0.28}], "new_bonds_angstrom": {"Si26–Si284": 2.22, "Si53–Si284": 2.17, "Si54–Si284": 2.18, "Si57–Si284": 2.18}, "largest_move_of_a_host_atom_angstrom": {"within 5 Å": 0.46, "beyond": 0.16}, "localised_orbitals": [{"eV": 0.22, "spin": "both", "filling": 1.0, "share_on_the_near_atoms": 0.64, "largest_shares": {"Si284": 0.17, "Si54": 0.09, "C36": 0.06, "C42": 0.05}}], "included_correction_for_periodic_images_eV": 0.0, "near_atoms_angstrom": {"Si284": [0.0, 0.0, 0.0], "Si53": [-0.45, -1.91, 0.94], "Si54": [-1.43, 1.4, 0.87], "Si57": [1.91, 0.61, 0.86], "Si26": [0.05, 0.11, -2.21], "N12": [0.44, 1.89, -2.31], "C10": [1.39, -1.27, -2.45], "C8": [-1.75, -0.47, -2.51], "C35": [-2.15, -2.23, 0.24], "C38": [0.9, -2.99, 0.25], "C43": [3.06, -0.71, 0.22], "C36": [-3.07, 0.77, 0.17], "C42": [-0.86, 3.05, 0.19], "C44": [2.18, 2.33, 0.13], "C72": [1.74, 0.54, 2.75], "C69": [-1.3, 1.28, 2.75], "C68": [-0.41, -1.73, 2.79]}}, "change of HSE06's formation energy in a cell of twice the area, eV": 0.0, "higher_forms_without_the_electronic_search": {"r²SCAN": [{"eV_higher": 0.3, "net_spin_moment_mu_B": 0, "new_bonds_angstrom": {"C10–Si284": 1.98, "Si23–O233": 1.77, "Si26–O242": 1.87, "Si53–Si284": 2.19, "Si54–Si284": 2.3, "Si57–Si284": 2.19}, "broken_bonds_angstrom": {"C10–O233": 2.46}}, {"eV_higher": 0.56, "net_spin_moment_mu_B": 0, "new_bonds_angstrom": {"C8–Si284": 2.0, "Si26–O242": 1.82, "Si53–Si284": 2.19, "Si54–Si284": 2.19, "Si57–Si284": 2.29}, "broken_bonds_angstrom": {"C8–O275": 2.65}}, {"eV_higher": 0.87, "net_spin_moment_mu_B": 0, "new_bonds_angstrom": {"C8–Si284": 2.01, "C10–Si284": 1.97, "Si23–O233": 1.75, "Si26–O242": 1.76, "Si53–Si284": 2.21, "Si54–Si284": 2.46, "Si57–Si284": 2.44}, "broken_bonds_angstrom": {"C8–O275": 2.61, "C10–O233": 2.46}}]}}, {"charge": "−1", "formation_energy_eV": {"HSE06": 6.34, "HISS": 7.02, "r²SCAN": 5.61}, "in_HSE06": {"net_spin_moment_mu_B": 1, "atoms": [{"atom": "Si284", "bonds_angstrom": {"C10": 2.029, "C8": 2.056, "Si53": 2.209, "Si57": 2.353, "Si54": 2.362}, "iao_charge": 0.25}, {"atom": "C8", "bonds_angstrom": {"Si26": 1.835, "Si21": 1.874, "Si20": 1.95, "Si284": 2.056}, "bond_angles_degrees": [77.6, 100.0, 108.8, 115.8, 122.2, 124.5], "iao_charge": -0.99, "iao_charge_in_the_clean_stack": -0.54}, {"atom": "O275", "bonds_angstrom": {"Si219": 1.538}, "iao_charge": -1.02, "iao_charge_in_the_clean_stack": -0.68}, {"atom": "C10", "bonds_angstrom": {"Si26": 1.838, "Si28": 1.864, "Si23": 1.997, "Si284": 2.029}, "bond_angles_degrees": [78.2, 106.6, 107.8, 115.8, 116.5, 127.0], "iao_charge": -1.01, "iao_charge_in_the_clean_stack": -0.55}, {"atom": "O233", "bonds_angstrom": {"Si192": 1.561, "Si23": 1.751}, "bond_angles_degrees": [142.5], "iao_charge": -0.92, "iao_charge_in_the_clean_stack": -0.66}], "new_bonds_angstrom": {"C8–Si284": 2.06, "C10–Si284": 2.03, "Si23–O233": 1.75, "Si26–O242": 1.79, "Si53–Si284": 2.21, "Si54–Si284": 2.36, "Si57–Si284": 2.35}, "broken_bonds_angstrom": {"C8–O275": 2.73, "C10–O233": 2.49}, "largest_move_of_a_host_atom_angstrom": {"within 5 Å": 1.14, "beyond": 0.49}, "hirshfeld_spins": {"Si57": 0.16, "Si54": 0.16, "Si284": 0.13, "C8": 0.1}, "hyperfine_couplings_MHz": [{"atom": "Si57", "isotope": "Si-29", "isotropic": -203.8, "principal_values": [-262.9, -174.8, -173.7]}, {"atom": "Si54", "isotope": "Si-29", "isotropic": -203.6, "principal_values": [-260.9, -175.7, -174.3]}, {"atom": "Si284", "isotope": "Si-29", "isotropic": 99.8, "principal_values": [83.3, 106.2, 109.9]}, {"atom": "C10", "isotope": "C-13", "isotropic": 36.2, "principal_values": [24.4, 24.8, 59.3]}], "localised_orbitals": [{"eV": 0.67, "spin": "up", "filling": 1.0, "share_on_the_near_atoms": 0.67, "largest_shares": {"Si284": 0.2, "Si53": 0.14, "C38": 0.1, "C35": 0.05}}, {"eV": 0.75, "spin": "down", "filling": 1.0, "share_on_the_near_atoms": 0.69, "largest_shares": {"Si284": 0.22, "Si53": 0.13, "C38": 0.09, "C35": 0.05}}, {"eV": 1.52, "spin": "up", "filling": 1.0, "share_on_the_near_atoms": 0.75, "largest_shares": {"Si54": 0.14, "Si57": 0.14, "Si284": 0.12, "C8": 0.1}}, {"eV": 2.72, "spin": "down", "filling": 0.0, "share_on_the_near_atoms": 0.75, "largest_shares": {"Si57": 0.16, "Si54": 0.15, "Si284": 0.13, "C8": 0.09}}], "included_correction_for_periodic_images_eV": 0.09, "near_atoms_angstrom": {"Si284": [0.0, -0.16, -0.4], "Si54": [-1.33, 1.36, 0.81], "Si57": [1.85, 0.61, 0.83], "Si53": [-0.41, -1.91, 0.88], "C8": [-1.42, -0.29, -1.88], "C10": [1.22, -0.86, -1.86], "Si26": [0.07, 0.21, -2.81], "C35": [-2.14, -2.23, 0.27], "N12": [0.46, 1.93, -2.39], "C38": [0.93, -2.99, 0.18], "C36": [-3.03, 0.79, 0.21], "C42": [-0.81, 3.04, 0.17], "C43": [3.08, -0.67, 0.28], "C44": [2.17, 2.33, 0.11], "C69": [-1.26, 1.28, 2.72], "C68": [-0.39, -1.7, 2.76], "C72": [1.73, 0.55, 2.73], "Si20": [-2.0, -2.14, -1.63], "Si21": [-2.91, 0.83, -1.69], "Si28": [3.05, -0.58, -1.59], "Si23": [0.91, -2.83, -1.97], "O233": [1.23, -2.56, -3.68], "O275": [-2.58, -1.19, -4.18], "Si192": [0.67, -1.83, -4.94], "Si219": [-1.85, -0.17, -5.07]}}, "change of HSE06's formation energy in a cell of twice the area, eV": 0.0, "higher_forms_without_the_electronic_search": {"r²SCAN": [{"eV_higher": 0.41, "net_spin_moment_mu_B": 1, "new_bonds_angstrom": {"Si23–O233": 1.7, "Si26–Si284": 2.23, "Si53–Si284": 2.17, "Si54–Si284": 2.18, "Si57–Si284": 2.19}, "broken_bonds_angstrom": {"C10–O233": 2.45, "Si23–C38": 2.47}}, {"eV_higher": 0.78, "net_spin_moment_mu_B": 1, "new_bonds_angstrom": {"Si26–Si284": 2.23, "Si53–Si284": 2.17, "Si54–Si284": 2.18, "Si57–Si284": 2.17}, "broken_bonds_angstrom": {"C8–O275": 2.41}}]}}, {"charge": "−2", "formation_energy_eV": {"HSE06": 8.85, "HISS": 9.84, "r²SCAN": 7.76}, "in_HSE06": {"net_spin_moment_mu_B": 0, "atoms": [{"atom": "Si284", "bonds_angstrom": {"C10": 2.124, "C8": 2.186, "Si53": 2.195, "Si57": 2.264, "Si54": 2.277, "Si26": 2.461}, "iao_charge": 0.24}, {"atom": "C8", "bonds_angstrom": {"Si26": 1.812, "Si21": 1.854, "Si20": 1.921, "Si284": 2.186}, "bond_angles_degrees": [75.3, 99.4, 110.2, 112.4, 123.0, 124.5], "iao_charge": -1.07, "iao_charge_in_the_clean_stack": -0.54}, {"atom": "O275", "bonds_angstrom": {"Si219": 1.54}, "iao_charge": -1.02, "iao_charge_in_the_clean_stack": -0.68}, {"atom": "C10", "bonds_angstrom": {"Si26": 1.821, "Si28": 1.851, "Si23": 1.971, "Si284": 2.124}, "bond_angles_degrees": [76.8, 107.8, 108.7, 112.7, 116.6, 128.0], "iao_charge": -1.07, "iao_charge_in_the_clean_stack": -0.55}, {"atom": "O233", "bonds_angstrom": {"Si192": 1.559, "Si23": 1.754}, "bond_angles_degrees": [141.4], "iao_charge": -0.92, "iao_charge_in_the_clean_stack": -0.66}], "new_bonds_angstrom": {"C8–Si284": 2.19, "C10–Si284": 2.12, "Si23–O233": 1.75, "Si26–O242": 1.84, "Si26–Si284": 2.46, "Si53–Si284": 2.19, "Si54–Si284": 2.28, "Si57–Si284": 2.26}, "broken_bonds_angstrom": {"C8–O275": 2.85, "C10–O233": 2.52}, "largest_move_of_a_host_atom_angstrom": {"within 5 Å": 1.21, "beyond": 0.56}, "localised_orbitals": [{"eV": 1.2, "spin": "both", "filling": 1.0, "share_on_the_near_atoms": 0.73, "largest_shares": {"Si284": 0.22, "Si53": 0.14, "C38": 0.09, "C35": 0.05}}, {"eV": 2.29, "spin": "both", "filling": 1.0, "share_on_the_near_atoms": 0.77, "largest_shares": {"Si57": 0.14, "Si54": 0.13, "Si284": 0.12, "C8": 0.12}}], "included_correction_for_periodic_images_eV": 0.37, "near_atoms_angstrom": {"Si284": [0.02, -0.1, -0.33], "Si54": [-1.35, 1.33, 0.8], "Si57": [1.85, 0.58, 0.82], "Si53": [-0.4, -1.88, 0.88], "C10": [1.23, -0.88, -1.89], "C8": [-1.46, -0.31, -1.92], "Si26": [0.06, 0.19, -2.77], "N12": [0.45, 1.92, -2.38], "C35": [-2.13, -2.23, 0.28], "C38": [0.93, -2.98, 0.19], "C42": [-0.82, 3.05, 0.18], "C36": [-3.06, 0.8, 0.21], "C44": [2.18, 2.33, 0.12], "C43": [3.11, -0.68, 0.28], "C68": [-0.39, -1.7, 2.77], "C69": [-1.26, 1.28, 2.73], "C72": [1.74, 0.56, 2.74], "Si20": [-1.99, -2.13, -1.62], "Si21": [-2.91, 0.82, -1.69], "Si28": [3.04, -0.59, -1.6], "Si23": [0.91, -2.82, -1.99], "O233": [1.19, -2.62, -3.71], "O275": [-2.65, -1.28, -4.32], "Si192": [0.65, -1.84, -4.95], "Si219": [-1.86, -0.2, -5.09]}}, "change of HSE06's formation energy in a cell of twice the area, eV": -0.02, "higher_forms_without_the_electronic_search": {"r²SCAN": [{"eV_higher": 0.6, "net_spin_moment_mu_B": 0, "new_bonds_angstrom": {"Si23–O233": 1.66, "Si26–Si284": 2.21, "Si53–Si284": 2.17, "Si54–Si284": 2.16, "Si57–Si284": 2.19}, "broken_bonds_angstrom": {"C10–O233": 2.65, "Si23–C38": 2.91}}, {"eV_higher": 1.09, "net_spin_moment_mu_B": 0, "new_bonds_angstrom": {"Si26–Si284": 2.21, "Si53–Si284": 2.17, "Si54–Si284": 2.18, "Si57–Si284": 2.15, "Si197–O275": 1.9}, "broken_bonds_angstrom": {"C8–O275": 2.94}}]}}], "to_add_to_HSE06's_formation_energies_eV": {"with Si from 4H-SiC that is in equilibrium with the element C": 0.55, "with C from 4H-SiC that is in equilibrium with the element Si": -0.55}, "agreement_of_the_functionals": {"formation_energies_of_one_sign": "7 of 7"}, "run_times": ["r²SCAN relaxation in our DFT code, 23 runs (283 atoms): 42 to 552 s each on 16 vCPUs (AMD EPYC, Intel Xeon).", "search of the defect's forms with the learned potential PET-MAD, 2 runs (283 atoms): 292 to 461 s each on 16 vCPUs (Intel Xeon).", "r²SCAN single point with a search for lower states in our DFT code (283 atoms): 96 s on 16 vCPUs (AMD EPYC).", "r²SCAN rough single points on the proposed forms in our DFT code, 4 runs (283 atoms): 88 to 222 s each on 16 vCPUs (AMD EPYC 9755, Intel Xeon, Intel Xeon Platinum 8175M).", "r²SCAN relaxation in our DFT code, 26 runs (283 atoms): 12 to 26 s each on one H100.", "relaxations with a learned potential, and not DFT, 12 runs (283 atoms): 6 to 12 s each on one shared H100.", "r²SCAN single point with a search for lower states in our DFT code, 12 runs (283 atoms): 12 to 27 s each on one H100.", "HSE06 relaxation in our DFT code (283 atoms): 272 s on 16 vCPUs (AMD EPYC).", "HSE06 single point with a search for lower states in our DFT code, 18 runs (283 atoms): 31 to 94 s each on one H100.", "HSE06 relaxation in our DFT code, 15 runs (283 to 566 atoms): 16 to 128 s each on one H100.", "HISS single point with a search for lower states in our DFT code, 7 runs (283 atoms): 46 to 89 s each on one H100.", "HISS single point with a search for lower states in our DFT code (283 atoms): 56 s on one H200.", "TASK single point with a search for lower states in our DFT code, 7 runs (283 atoms): 12 to 26 s each on one H100.", "TASK single point with a search for lower states in our DFT code (283 atoms): 86 s on 16 vCPUs (AMD EPYC).", "HSE06 relaxation in our DFT code (566 atoms): 36 s on one H200."]}